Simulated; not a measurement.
{"material": "amorphous SrTiO₃ on 4H-SiC", "family": "amorphous insulators on GaN and silicon carbide", "design": {"channel": "4H-SiC", "host": "Sr", "guest": "Ti", "share": 0.5, "nitrogen": 0}, "what": "one periodic stack of amorphous SrTiO₃ and 4H-SiC(0001), with two interfaces", "formula": "Sr19Ti19C120H24O69Si120", "method": "Quenched from the melt with the learned potential PET-MAD, and partly relaxed in r²SCAN with the channel's inner planes held. The barriers use this stack's line-up, HSE06 edges for the channel, and dielectric-dependent PBE0 edges for the vibrating glass. The channel is two mirrored halves, whose backs are capped with hydrogen and face each other across a gap.", "check_against_measurements": {"summary": "Barriers for holes were compared with 18 photoemission values from three groups, mostly of simple oxides on GaN. A change of insulator within one group's values was 0.63 eV off, against 1.03 eV for predicting no change, but among the metal oxides alone it was hardly better than predicting no change. Barriers for electrons failed the same check (1.6 eV off, no better than no change), and oxynitrides, the interface's own dipole and the other properties are unchecked.", "properties": {"barrier for holes": {"bar": "missed, with an error in a change of 0.63 eV, where 0.5 was allowed and predicting no change gives 1.03", "least_change_taken_as_resolved": "0.65 eV"}}, "failed": {"barrier for electrons": "an error in a change of 1.63 eV, against a bar of 0.50 and 1.60 for predicting no change"}}, "known_limit": "Against 12 measured cases on GaN and SiC, ten of this method's conduction edges were within about 0.8 eV, as often high as low. MgO's was about 3 eV too low, and that of an oxide of Al and Ti 1.5 eV too high. So a change in the barrier for electrons between insulators was no better than predicting none.", "caveats": ["By our own rule, a cell is partly crystallised if its cations' strongest Bragg peak is over half a perfect crystal's. Glassy ones have 0.15 to 0.4 of it, and some lie between.", "The hybrid's gaps of these glasses can miss those of real films by about 2 eV either way. Silica's is 9.9 eV against a measured 8.9 (Afanas'ev and Stesmans, 2000), and MgO's barriers on GaN are 2.3 eV for holes and 0.1 for electrons, against a measured 1.2 and 2.8 (Supardan and colleagues, 2019)."], "quench_ps": 13.8, "partly_crystallised": false, "strongest_bragg_peak_of_the_cations": 0.236, "barriers_ev": {"electrons": -0.227, "holes": 2.838}, "r2scan_gap_at_one_k_point_ev": 1.584, "largest_force_left_ev_angstrom": 0.104, "structure_from_learned_potential": {"lattice_angstrom": [[9.228, 5.328, 0.0], [-9.228, 5.328, 0.0], [0.0, 0.0, 47.707]], "sites_fractional": [["Si", 0.0007, 0.4972, 0.5752], ["Si", 0.1634, 0.833, 0.574], ["Si", 0.0003, 0.0012, 0.5761], ["Si", 0.1665, 0.333, 0.5729], ["Si", 0.3313, 0.6681, 0.5749], ["Si", 0.333, 0.1735, 0.5744], ["Si", 0.5011, 0.5063, 0.5713], ["Si", 0.6597, 0.833, 0.575], ["Si", 0.4947, 0.9997, 0.5746], ["Si", 0.669, 0.3402, 0.5746], ["Si", 0.8342, 0.6685, 0.5734], ["Si", 0.8305, 0.1641, 0.5778], ["C", 0.1651, 0.6658, 0.5612], ["C", 0.3315, 0.0044, 0.5616], ["C", 0.1658, 0.1668, 0.5608], ["C", 0.3326, 0.5026, 0.5606], ["C", 0.4957, 0.835, 0.5607], ["C", 0.5013, 0.3372, 0.5608], ["C", 0.6678, 0.6702, 0.5604], ["C", 0.8314, 0.0, 0.5626], ["C", 0.6653, 0.1687, 0.5632], ["C", 0.8354, 0.5015, 0.561], ["C", 0.9983, 0.8351, 0.5609], ["C", 0.9971, 0.3294, 0.5617], ["Si", 0.1663, 0.6664, 0.5219], ["Si", 0.333, 0.0008, 0.5219], ["Si", 0.166, 0.166, 0.5216], ["Si", 0.333, 0.5008, 0.5212], ["Si", 0.4991, 0.8338, 0.5217], ["Si", 0.5003, 0.3336, 0.5213], ["Si", 0.6673, 0.6678, 0.5213], ["Si", 0.8332, 0.0004, 0.5227], ["Si", 0.6669, 0.1669, 0.5226], ["Si", 0.834, 0.5002, 0.5217], ["Si", 0.9995, 0.8338, 0.5218], ["Si", 0.9987, 0.3319, 0.5221], ["C", 0.1667, 0.5, 0.5086], ["C", 0.3333, 0.8333, 0.5086], ["C", 0.1667, 1.0, 0.5086], ["C", 0.3333, 0.3333, 0.5086], ["C", 0.5, 0.6667, 0.5086], ["C", 0.5, 0.1667, 0.5086], ["C", 0.6667, 0.5, 0.5086], ["C", 0.8333, 0.8333, 0.5086], ["C", 0.6667, 1.0, 0.5086], ["C", 0.8333, 0.3333, 0.5086], ["C", 0.0, 0.6667, 0.5086], ["C", 0.0, 0.1667, 0.5086], ["Si", 0.1667, 0.5, 0.4689], ["Si", 0.3333, 0.8333, 0.4689], ["Si", 0.1667, 1.0, 0.4689], ["Si", 0.3333, 0.3333, 0.4689], ["Si", 0.5, 0.6667, 0.4689], ["Si", 0.5, 0.1667, 0.4689], ["Si", 0.6667, 0.5, 0.4689], ["Si", 0.8333, 0.8333, 0.4689], ["Si", 0.6667, 1.0, 0.4689], ["Si", 0.8333, 0.3333, 0.4689], ["Si", 0.0, 0.6667, 0.4689], ["Si", 0.0, 0.1667, 0.4689], ["C", 0.1667, 0.6667, 0.4556], ["C", 0.3333, 0.0, 0.4556], ["C", 0.1667, 0.1667, 0.4556], ["C", 0.3333, 0.5, 0.4556], ["C", 0.5, 0.8333, 0.4556], ["C", 0.5, 0.3333, 0.4556], ["C", 0.6667, 0.6667, 0.4556], ["C", 0.8333, 0.0, 0.4556], ["C", 0.6667, 0.1667, 0.4556], ["C", 0.8333, 0.5, 0.4556], ["C", 0.0, 0.8333, 0.4556], ["C", 0.0, 0.3333, 0.4556], ["Si", 0.1667, 0.6667, 0.4161], ["Si", 0.3333, 0.0, 0.4161], ["Si", 0.1667, 0.1667, 0.4161], ["Si", 0.3333, 0.5, 0.4161], ["Si", 0.5, 0.8333, 0.4161], ["Si", 0.5, 0.3333, 0.4161], ["Si", 0.6667, 0.6667, 0.4161], ["Si", 0.8333, 0.0, 0.4161], ["Si", 0.6667, 0.1667, 0.4161], ["Si", 0.8333, 0.5, 0.4161], ["Si", 0.0, 0.8333, 0.4161], ["Si", 0.0, 0.3333, 0.4161], ["C", 1.0, 0.5, 0.403], ["C", 0.1667, 0.8333, 0.403], ["C", 0.0, 0.0, 0.403], ["C", 0.1667, 0.3333, 0.403], ["C", 0.3333, 0.6667, 0.403], ["C", 0.3333, 0.1667, 0.403], ["C", 0.5, 0.5, 0.403], ["C", 0.6667, 0.8333, 0.403], ["C", 0.5, 1.0, 0.403], ["C", 0.6667, 0.3333, 0.403], ["C", 0.8333, 0.6667, 0.403], ["C", 0.8333, 0.1667, 0.403], ["Si", 1.0, 0.5, 0.3633], ["Si", 0.1667, 0.8333, 0.3633], ["Si", 0.0, 0.0, 0.3633], ["Si", 0.1667, 0.3333, 0.3633], ["Si", 0.3333, 0.6667, 0.3633], ["Si", 0.3333, 0.1667, 0.3633], ["Si", 0.5, 0.5, 0.3633], ["Si", 0.6667, 0.8333, 0.3633], ["Si", 0.5, 1.0, 0.3633], ["Si", 0.6667, 0.3333, 0.3633], ["Si", 0.8333, 0.6667, 0.3633], ["Si", 0.8333, 0.1667, 0.3633], ["C", 0.1667, 0.6667, 0.3501], ["C", 0.3333, 0.0, 0.3501], ["C", 0.1667, 0.1667, 0.3501], ["C", 0.3333, 0.5, 0.3501], ["C", 0.5, 0.8333, 0.3501], ["C", 0.5, 0.3333, 0.3501], ["C", 0.6667, 0.6667, 0.3501], ["C", 0.8333, 0.0, 0.3501], ["C", 0.6667, 0.1667, 0.3501], ["C", 0.8333, 0.5, 0.3501], ["C", 0.0, 0.8333, 0.3501], ["C", 0.0, 0.3333, 0.3501], ["H", 0.1667, 0.6667, 0.3277], ["H", 0.3333, 0.0, 0.3277], ["H", 0.1667, 0.1667, 0.3277], ["H", 0.3333, 0.5, 0.3277], ["H", 0.5, 0.8333, 0.3277], ["H", 0.5, 0.3333, 0.3277], ["H", 0.6667, 0.6667, 0.3277], ["H", 0.8333, 0.0, 0.3277], ["H", 0.6667, 0.1667, 0.3277], ["H", 0.8333, 0.5, 0.3277], ["H", 0.0, 0.8333, 0.3277], ["H", 0.0, 0.3333, 0.3277], ["Si", 0.0025, 0.5017, 0.9983], ["Si", 0.1651, 0.8352, 0.996], ["Si", 0.9974, 0.0, 0.9986], ["Si", 0.1684, 0.329, 0.9982], ["Si", 0.3363, 0.6701, 0.9989], ["Si", 0.336, 0.1694, 0.9998], ["Si", 0.4995, 0.5011, 0.0092], ["Si", 0.6692, 0.8404, 0.002], ["Si", 0.502, 0.0013, 0.9999], ["Si", 0.6693, 0.3356, 0.9985], ["Si", 0.8278, 0.6668, 0.998], ["Si", 0.8352, 0.168, 0.0017], ["C", 0.1684, 0.6698, 0.0116], ["C", 0.3339, 0.0004, 0.0118], ["C", 0.1679, 0.1653, 0.0131], ["C", 0.3317, 0.5002, 0.0132], ["C", 0.5003, 0.8354, 0.0139], ["C", 0.5033, 0.3351, 0.0137], ["C", 0.6658, 0.6701, 0.014], ["C", 0.835, 0.0023, 0.0147], ["C", 0.6667, 0.1691, 0.0132], ["C", 0.8339, 0.5018, 0.012], ["C", 0.9977, 0.8319, 0.0116], ["C", 0.0037, 0.3354, 0.0127], ["Si", 0.1667, 0.6679, 0.0516], ["Si", 0.3324, 0.999, 0.0519], ["Si", 0.1661, 0.1657, 0.0523], ["Si", 0.3316, 0.4999, 0.0534], ["Si", 0.4996, 0.8342, 0.0529], ["Si", 0.5006, 0.3325, 0.0537], ["Si", 0.6678, 0.6682, 0.0539], ["Si", 0.8342, 0.0008, 0.0533], ["Si", 0.6667, 0.1673, 0.0527], ["Si", 0.8343, 0.5005, 0.0519], ["Si", 0.0003, 0.8328, 0.0515], ["Si", 0.0008, 0.3337, 0.0523], ["C", 0.1667, 0.5, 0.0659], ["C", 0.3333, 0.8333, 0.0659], ["C", 0.1667, 1.0, 0.0659], ["C", 0.3333, 0.3333, 0.0659], ["C", 0.5, 0.6667, 0.0659], ["C", 0.5, 0.1667, 0.0659], ["C", 0.6667, 0.5, 0.0659], ["C", 0.8333, 0.8333, 0.0659], ["C", 0.6667, 1.0, 0.0659], ["C", 0.8333, 0.3333, 0.0659], ["C", 0.0, 0.6667, 0.0659], ["C", 0.0, 0.1667, 0.0659], ["Si", 0.1667, 0.5, 0.1056], ["Si", 0.3333, 0.8333, 0.1056], ["Si", 0.1667, 1.0, 0.1056], ["Si", 0.3333, 0.3333, 0.1056], ["Si", 0.5, 0.6667, 0.1056], ["Si", 0.5, 0.1667, 0.1056], ["Si", 0.6667, 0.5, 0.1056], ["Si", 0.8333, 0.8333, 0.1056], ["Si", 0.6667, 1.0, 0.1056], ["Si", 0.8333, 0.3333, 0.1056], ["Si", 0.0, 0.6667, 0.1056], ["Si", 0.0, 0.1667, 0.1056], ["C", 0.1667, 0.6667, 0.1188], ["C", 0.3333, 0.0, 0.1188], ["C", 0.1667, 0.1667, 0.1188], ["C", 0.3333, 0.5, 0.1188], ["C", 0.5, 0.8333, 0.1188], ["C", 0.5, 0.3333, 0.1188], ["C", 0.6667, 0.6667, 0.1188], ["C", 0.8333, 0.0, 0.1188], ["C", 0.6667, 0.1667, 0.1188], ["C", 0.8333, 0.5, 0.1188], ["C", 0.0, 0.8333, 0.1188], ["C", 0.0, 0.3333, 0.1188], ["Si", 0.1667, 0.6667, 0.1583], ["Si", 0.3333, 0.0, 0.1583], ["Si", 0.1667, 0.1667, 0.1583], ["Si", 0.3333, 0.5, 0.1583], ["Si", 0.5, 0.8333, 0.1583], ["Si", 0.5, 0.3333, 0.1583], ["Si", 0.6667, 0.6667, 0.1583], ["Si", 0.8333, 0.0, 0.1583], ["Si", 0.6667, 0.1667, 0.1583], ["Si", 0.8333, 0.5, 0.1583], ["Si", 0.0, 0.8333, 0.1583], ["Si", 0.0, 0.3333, 0.1583], ["C", 1.0, 0.5, 0.1714], ["C", 0.1667, 0.8333, 0.1714], ["C", 0.0, 0.0, 0.1714], ["C", 0.1667, 0.3333, 0.1714], ["C", 0.3333, 0.6667, 0.1714], ["C", 0.3333, 0.1667, 0.1714], ["C", 0.5, 0.5, 0.1714], ["C", 0.6667, 0.8333, 0.1714], ["C", 0.5, 1.0, 0.1714], ["C", 0.6667, 0.3333, 0.1714], ["C", 0.8333, 0.6667, 0.1714], ["C", 0.8333, 0.1667, 0.1714], ["Si", 1.0, 0.5, 0.2111], ["Si", 0.1667, 0.8333, 0.2111], ["Si", 0.0, 0.0, 0.2111], ["Si", 0.1667, 0.3333, 0.2111], ["Si", 0.3333, 0.6667, 0.2111], ["Si", 0.3333, 0.1667, 0.2111], ["Si", 0.5, 0.5, 0.2111], ["Si", 0.6667, 0.8333, 0.2111], ["Si", 0.5, 1.0, 0.2111], ["Si", 0.6667, 0.3333, 0.2111], ["Si", 0.8333, 0.6667, 0.2111], ["Si", 0.8333, 0.1667, 0.2111], ["C", 0.1667, 0.6667, 0.2243], ["C", 0.3333, 0.0, 0.2243], ["C", 0.1667, 0.1667, 0.2243], ["C", 0.3333, 0.5, 0.2243], ["C", 0.5, 0.8333, 0.2243], ["C", 0.5, 0.3333, 0.2243], ["C", 0.6667, 0.6667, 0.2243], ["C", 0.8333, 0.0, 0.2243], ["C", 0.6667, 0.1667, 0.2243], ["C", 0.8333, 0.5, 0.2243], ["C", 0.0, 0.8333, 0.2243], ["C", 0.0, 0.3333, 0.2243], ["H", 0.1667, 0.6667, 0.2468], ["H", 0.3333, 0.0, 0.2468], ["H", 0.1667, 0.1667, 0.2468], ["H", 0.3333, 0.5, 0.2468], ["H", 0.5, 0.8333, 0.2468], ["H", 0.5, 0.3333, 0.2468], ["H", 0.6667, 0.6667, 0.2468], ["H", 0.8333, 0.0, 0.2468], ["H", 0.6667, 0.1667, 0.2468], ["H", 0.8333, 0.5, 0.2468], ["H", 0.0, 0.8333, 0.2468], ["H", 0.0, 0.3333, 0.2468], ["O", 0.9879, 0.0041, 0.9654], ["O", 0.5742, 0.671, 0.7495], ["Sr", 0.8086, 0.9841, 0.7554], ["O", 0.2739, 0.4026, 0.6593], ["O", 0.5635, 0.9125, 0.7659], ["O", 0.6454, 0.4115, 0.9121], ["Ti", 0.0291, 0.2471, 0.8026], ["O", 0.4475, 0.1172, 0.9157], ["Ti", 0.6763, 0.0014, 0.9471], ["O", 0.0009, 0.4843, 0.6087], ["O", 0.5708, 0.2532, 0.7031], ["O", 0.5757, 0.8497, 0.919], ["O", 0.6983, 0.4967, 0.7683], ["Ti", 0.4289, 0.8313, 0.6335], ["O", 0.9107, 0.0551, 0.8031], ["O", 0.3719, 0.3575, 0.7257], ["O", 0.4797, 0.9918, 0.6094], ["Ti", 0.3446, 0.3656, 0.6294], ["O", 0.3881, 0.9561, 0.8054], ["O", 0.9275, 0.4032, 0.8879], ["O", 0.3552, 0.6708, 0.9656], ["O", 0.3717, 0.1143, 0.7541], ["O", 0.6573, 0.3326, 0.9645], ["Ti", 0.0374, 0.0289, 0.7019], ["Sr", 0.19, 0.6679, 0.809], ["O", 0.2393, 0.0683, 0.6979], ["O", 0.1956, 0.2678, 0.7898], ["O", 0.6913, 0.8209, 0.8651], ["O", 0.3747, 0.3434, 0.9199], ["O", 0.9627, 0.6305, 0.6951], ["Ti", 0.8629, 0.6527, 0.8007], ["O", 0.9439, 0.2885, 0.7727], ["Ti", 0.406, 0.7218, 0.751], ["Sr", 0.8698, 0.557, 0.9331], ["Ti", 0.8068, 0.3565, 0.7707], ["O", 0.3615, 0.1896, 0.9663], ["O", 0.3058, 0.8292, 0.7534], ["Ti", 0.6671, 0.9557, 0.8865], ["O", 0.0123, 0.007, 0.6098], ["Sr", 0.2077, 0.0083, 0.6406], ["Ti", 0.7652, 0.4082, 0.7017], ["O", 0.3131, 0.5634, 0.9066], ["O", 0.8261, 0.3751, 0.6691], ["O", 0.917, 0.5101, 0.7951], ["Ti", 0.8579, 0.7181, 0.6886], ["O", 0.7279, 0.6492, 0.6587], ["Ti", 0.6549, 0.5131, 0.6287], ["Ti", 0.4549, 0.0089, 0.772], ["Ti", 0.3113, 0.4142, 0.892], ["O", 0.6331, 0.8189, 0.608], ["Ti", 0.7273, 0.6464, 0.7461], ["O", 0.8214, 0.6548, 0.6079], ["O", 0.0557, 0.1007, 0.737], ["O", 0.7078, 0.6006, 0.8249], ["Sr", 0.4777, 0.5528, 0.6912], ["O", 0.1699, 0.8439, 0.9619], ["O", 0.4467, 0.4803, 0.8626], ["O", 0.3342, 0.669, 0.6092], ["O", 0.3397, 0.2007, 0.6089], ["Sr", 0.2259, 0.8016, 0.7048], ["O", 0.7022, 0.5504, 0.7109], ["O", 0.9995, 0.4973, 0.9644], ["O", 0.5748, 0.9091, 0.6577], ["O", 0.824, 0.1555, 0.9675], ["O", 0.1115, 0.2707, 0.8881], ["Sr", 0.4477, 0.4699, 0.7887], ["O", 0.1583, 0.8312, 0.6073], ["Sr", 0.0188, 0.6533, 0.6399], ["O", 1.0, 0.8775, 0.6706], ["O", 0.1878, 0.3406, 0.607], ["Sr", 0.6483, 0.2398, 0.8804], ["Sr", 0.6315, 0.1746, 0.6445], ["O", 0.6466, 0.193, 0.7804], ["Ti", 0.5067, 0.277, 0.9351], ["O", 0.2829, 0.8185, 0.6559], ["Sr", 0.0093, 0.3224, 0.9347], ["Sr", 0.0202, 0.3248, 0.6436], ["Ti", 0.5899, 0.6481, 0.8463], ["Sr", 0.5246, 0.6197, 0.9412], ["O", 0.508, 0.3782, 0.651], ["O", 0.7878, 0.6569, 0.9653], ["O", 0.0633, 0.3773, 0.8324], ["Ti", 0.3928, 0.205, 0.7202], ["O", 0.8073, 0.1358, 0.8585], ["O", 0.9894, 0.131, 0.6805], ["O", 0.824, 0.1602, 0.6122], ["O", 0.8489, 0.839, 0.7157], ["O", 0.7639, 0.1102, 0.914], ["Sr", 0.1685, 0.0841, 0.9345], ["Sr", 0.1257, 0.006, 0.7834], ["O", 0.5298, 0.9669, 0.8695], ["O", 0.8704, 0.7796, 0.7704], ["Sr", 0.1491, 0.3686, 0.738], ["O", 0.6692, 0.362, 0.6093], ["O", 0.2914, 0.5718, 0.7729], ["Ti", 0.9768, 0.2973, 0.8669], ["O", 0.1821, 0.3287, 0.965], ["O", 0.8464, 0.3794, 0.7323], ["O", 0.4997, 0.6885, 0.8199], ["O", 0.5047, 0.5119, 0.6072], ["Sr", 0.3293, 0.8102, 0.9297], ["O", 0.0346, 0.7812, 0.8132], ["Sr", 0.8106, 0.931, 0.6414], ["O", 0.6757, 0.8511, 0.9678], ["O", 0.3397, 0.6509, 0.7163], ["O", 0.5196, 0.9978, 0.9649], ["Sr", 0.6351, 0.9634, 0.8215]]}, "structure_after_r2scan": {"lattice_angstrom": [[9.228, 5.328, 0.0], [-9.228, 5.328, 0.0], [0.0, 0.0, 47.707]], "sites_fractional": [["Si", 0.9997, 0.4926, 0.5751], ["Si", 0.1632, 0.8315, 0.574], ["Si", 0.0011, 0.0007, 0.5766], ["Si", 0.1689, 0.3326, 0.5725], ["Si", 0.3309, 0.6657, 0.5748], ["Si", 0.3323, 0.1685, 0.5737], ["Si", 0.501, 0.5034, 0.5714], ["Si", 0.6587, 0.8307, 0.575], ["Si", 0.495, 0.9976, 0.5742], ["Si", 0.6695, 0.3376, 0.5738], ["Si", 0.8347, 0.667, 0.5737], ["Si", 0.8304, 0.1614, 0.5772], ["C", 0.1642, 0.6637, 0.5616], ["C", 0.3316, 0.0011, 0.5614], ["C", 0.166, 0.1651, 0.5608], ["C", 0.3339, 0.5018, 0.5605], ["C", 0.4958, 0.833, 0.5608], ["C", 0.5007, 0.3346, 0.5609], ["C", 0.6677, 0.6683, 0.5609], ["C", 0.831, 0.997, 0.5629], ["C", 0.6654, 0.1666, 0.5629], ["C", 0.8359, 0.5004, 0.5611], ["C", 0.9984, 0.8341, 0.5614], ["C", 0.9982, 0.327, 0.5616], ["Si", 0.1661, 0.6659, 0.522], ["Si", 0.3329, 0.0001, 0.5217], ["Si", 0.1658, 0.1655, 0.5216], ["Si", 0.3334, 0.5008, 0.5211], ["Si", 0.4991, 0.8334, 0.5216], ["Si", 0.5001, 0.3332, 0.5213], ["Si", 0.6673, 0.6676, 0.5214], ["Si", 0.8332, 0.9996, 0.5227], ["Si", 0.6668, 0.1665, 0.5223], ["Si", 0.8344, 0.5003, 0.5217], ["Si", 0.9993, 0.8335, 0.5219], ["Si", 0.9991, 0.3314, 0.522], ["C", 0.1667, 0.5, 0.5086], ["C", 0.3333, 0.8333, 0.5086], ["C", 0.1667, 1.0, 0.5086], ["C", 0.3333, 0.3333, 0.5086], ["C", 0.5, 0.6667, 0.5086], ["C", 0.5, 0.1667, 0.5086], ["C", 0.6667, 0.5, 0.5086], ["C", 0.8333, 0.8333, 0.5086], ["C", 0.6667, 1.0, 0.5086], ["C", 0.8333, 0.3333, 0.5086], ["C", 0.0, 0.6667, 0.5086], ["C", 0.0, 0.1667, 0.5086], ["Si", 0.1667, 0.5, 0.4689], ["Si", 0.3333, 0.8333, 0.4689], ["Si", 0.1667, 1.0, 0.4689], ["Si", 0.3333, 0.3333, 0.4689], ["Si", 0.5, 0.6667, 0.4689], ["Si", 0.5, 0.1667, 0.4689], ["Si", 0.6667, 0.5, 0.4689], ["Si", 0.8333, 0.8333, 0.4689], ["Si", 0.6667, 1.0, 0.4689], ["Si", 0.8333, 0.3333, 0.4689], ["Si", 0.0, 0.6667, 0.4689], ["Si", 0.0, 0.1667, 0.4689], ["C", 0.1667, 0.6667, 0.4556], ["C", 0.3333, 0.0, 0.4556], ["C", 0.1667, 0.1667, 0.4556], ["C", 0.3333, 0.5, 0.4556], ["C", 0.5, 0.8333, 0.4556], ["C", 0.5, 0.3333, 0.4556], ["C", 0.6667, 0.6667, 0.4556], ["C", 0.8333, 0.0, 0.4556], ["C", 0.6667, 0.1667, 0.4556], ["C", 0.8333, 0.5, 0.4556], ["C", 0.0, 0.8333, 0.4556], ["C", 0.0, 0.3333, 0.4556], ["Si", 0.1667, 0.6667, 0.4161], ["Si", 0.3333, 0.0, 0.4161], ["Si", 0.1667, 0.1667, 0.4161], ["Si", 0.3333, 0.5, 0.4161], ["Si", 0.5, 0.8333, 0.4161], ["Si", 0.5, 0.3333, 0.4161], ["Si", 0.6667, 0.6667, 0.4161], ["Si", 0.8333, 0.0, 0.4161], ["Si", 0.6667, 0.1667, 0.4161], ["Si", 0.8333, 0.5, 0.4161], ["Si", 0.0, 0.8333, 0.4161], ["Si", 0.0, 0.3333, 0.4161], ["C", 1.0, 0.5, 0.403], ["C", 0.1667, 0.8333, 0.403], ["C", 0.0, 0.0, 0.403], ["C", 0.1667, 0.3333, 0.403], ["C", 0.3333, 0.6667, 0.403], ["C", 0.3333, 0.1667, 0.403], ["C", 0.5, 0.5, 0.403], ["C", 0.6667, 0.8333, 0.403], ["C", 0.5, 1.0, 0.403], ["C", 0.6667, 0.3333, 0.403], ["C", 0.8333, 0.6667, 0.403], ["C", 0.8333, 0.1667, 0.403], ["Si", 1.0, 0.5, 0.3633], ["Si", 0.1667, 0.8333, 0.3633], ["Si", 0.0, 0.0, 0.3633], ["Si", 0.1667, 0.3333, 0.3633], ["Si", 0.3333, 0.6667, 0.3633], ["Si", 0.3333, 0.1667, 0.3633], ["Si", 0.5, 0.5, 0.3633], ["Si", 0.6667, 0.8333, 0.3633], ["Si", 0.5, 1.0, 0.3633], ["Si", 0.6667, 0.3333, 0.3633], ["Si", 0.8333, 0.6667, 0.3633], ["Si", 0.8333, 0.1667, 0.3633], ["C", 0.1667, 0.6667, 0.3501], ["C", 0.3333, 0.0, 0.3501], ["C", 0.1667, 0.1667, 0.3501], ["C", 0.3333, 0.5, 0.3501], ["C", 0.5, 0.8333, 0.3501], ["C", 0.5, 0.3333, 0.3501], ["C", 0.6667, 0.6667, 0.3501], ["C", 0.8333, 0.0, 0.3501], ["C", 0.6667, 0.1667, 0.3501], ["C", 0.8333, 0.5, 0.3501], ["C", 0.0, 0.8333, 0.3501], ["C", 0.0, 0.3333, 0.3501], ["H", 0.1667, 0.6667, 0.3277], ["H", 0.3333, 0.0, 0.3277], ["H", 0.1667, 0.1667, 0.3277], ["H", 0.3333, 0.5, 0.3277], ["H", 0.5, 0.8333, 0.3277], ["H", 0.5, 0.3333, 0.3277], ["H", 0.6667, 0.6667, 0.3277], ["H", 0.8333, 0.0, 0.3277], ["H", 0.6667, 0.1667, 0.3277], ["H", 0.8333, 0.5, 0.3277], ["H", 0.0, 0.8333, 0.3277], ["H", 0.0, 0.3333, 0.3277], ["Si", 0.0019, 0.4982, 0.9979], ["Si", 0.1636, 0.8341, 0.9967], ["Si", 0.9979, 0.0019, 0.9985], ["Si", 0.173, 0.3318, 0.9985], ["Si", 0.3334, 0.6702, 0.9996], ["Si", 0.3355, 0.1666, 0.9997], ["Si", 0.5002, 0.4997, 0.0097], ["Si", 0.6677, 0.8356, 0.0025], ["Si", 0.5021, 0.999, 0.0001], ["Si", 0.6682, 0.334, 0.999], ["Si", 0.8291, 0.6658, 0.9984], ["Si", 0.8328, 0.1647, 0.0013], ["C", 0.1654, 0.6677, 0.0118], ["C", 0.3338, 0.9984, 0.0119], ["C", 0.169, 0.1657, 0.0128], ["C", 0.3335, 0.5019, 0.0135], ["C", 0.4999, 0.8337, 0.014], ["C", 0.5018, 0.3329, 0.0137], ["C", 0.6668, 0.6678, 0.0144], ["C", 0.8338, 0.0004, 0.0144], ["C", 0.6663, 0.1678, 0.0131], ["C", 0.8344, 0.5002, 0.0119], ["C", 0.9976, 0.833, 0.0115], ["C", 0.0032, 0.3323, 0.0121], ["Si", 0.1659, 0.6675, 0.0517], ["Si", 0.3324, 0.9986, 0.052], ["Si", 0.1663, 0.1656, 0.0522], ["Si", 0.3323, 0.5003, 0.0536], ["Si", 0.4995, 0.834, 0.053], ["Si", 0.5003, 0.3322, 0.0538], ["Si", 0.6677, 0.6677, 0.0541], ["Si", 0.8339, 0.0005, 0.0531], ["Si", 0.6668, 0.167, 0.0526], ["Si", 0.8345, 0.5001, 0.0518], ["Si", 0.0002, 0.833, 0.0515], ["Si", 0.0005, 0.3328, 0.052], ["C", 0.1667, 0.5, 0.0659], ["C", 0.3333, 0.8333, 0.0659], ["C", 0.1667, 1.0, 0.0659], ["C", 0.3333, 0.3333, 0.0659], ["C", 0.5, 0.6667, 0.0659], ["C", 0.5, 0.1667, 0.0659], ["C", 0.6667, 0.5, 0.0659], ["C", 0.8333, 0.8333, 0.0659], ["C", 0.6667, 1.0, 0.0659], ["C", 0.8333, 0.3333, 0.0659], ["C", 0.0, 0.6667, 0.0659], ["C", 0.0, 0.1667, 0.0659], ["Si", 0.1667, 0.5, 0.1056], ["Si", 0.3333, 0.8333, 0.1056], ["Si", 0.1667, 1.0, 0.1056], ["Si", 0.3333, 0.3333, 0.1056], ["Si", 0.5, 0.6667, 0.1056], ["Si", 0.5, 0.1667, 0.1056], ["Si", 0.6667, 0.5, 0.1056], ["Si", 0.8333, 0.8333, 0.1056], ["Si", 0.6667, 1.0, 0.1056], ["Si", 0.8333, 0.3333, 0.1056], ["Si", 0.0, 0.6667, 0.1056], ["Si", 0.0, 0.1667, 0.1056], ["C", 0.1667, 0.6667, 0.1188], ["C", 0.3333, 0.0, 0.1188], ["C", 0.1667, 0.1667, 0.1188], ["C", 0.3333, 0.5, 0.1188], ["C", 0.5, 0.8333, 0.1188], ["C", 0.5, 0.3333, 0.1188], ["C", 0.6667, 0.6667, 0.1188], ["C", 0.8333, 0.0, 0.1188], ["C", 0.6667, 0.1667, 0.1188], ["C", 0.8333, 0.5, 0.1188], ["C", 0.0, 0.8333, 0.1188], ["C", 0.0, 0.3333, 0.1188], ["Si", 0.1667, 0.6667, 0.1583], ["Si", 0.3333, 0.0, 0.1583], ["Si", 0.1667, 0.1667, 0.1583], ["Si", 0.3333, 0.5, 0.1583], ["Si", 0.5, 0.8333, 0.1583], ["Si", 0.5, 0.3333, 0.1583], ["Si", 0.6667, 0.6667, 0.1583], ["Si", 0.8333, 0.0, 0.1583], ["Si", 0.6667, 0.1667, 0.1583], ["Si", 0.8333, 0.5, 0.1583], ["Si", 0.0, 0.8333, 0.1583], ["Si", 0.0, 0.3333, 0.1583], ["C", 1.0, 0.5, 0.1714], ["C", 0.1667, 0.8333, 0.1714], ["C", 0.0, 0.0, 0.1714], ["C", 0.1667, 0.3333, 0.1714], ["C", 0.3333, 0.6667, 0.1714], ["C", 0.3333, 0.1667, 0.1714], ["C", 0.5, 0.5, 0.1714], ["C", 0.6667, 0.8333, 0.1714], ["C", 0.5, 1.0, 0.1714], ["C", 0.6667, 0.3333, 0.1714], ["C", 0.8333, 0.6667, 0.1714], ["C", 0.8333, 0.1667, 0.1714], ["Si", 1.0, 0.5, 0.2111], ["Si", 0.1667, 0.8333, 0.2111], ["Si", 0.0, 0.0, 0.2111], ["Si", 0.1667, 0.3333, 0.2111], ["Si", 0.3333, 0.6667, 0.2111], ["Si", 0.3333, 0.1667, 0.2111], ["Si", 0.5, 0.5, 0.2111], ["Si", 0.6667, 0.8333, 0.2111], ["Si", 0.5, 1.0, 0.2111], ["Si", 0.6667, 0.3333, 0.2111], ["Si", 0.8333, 0.6667, 0.2111], ["Si", 0.8333, 0.1667, 0.2111], ["C", 0.1667, 0.6667, 0.2243], ["C", 0.3333, 0.0, 0.2243], ["C", 0.1667, 0.1667, 0.2243], ["C", 0.3333, 0.5, 0.2243], ["C", 0.5, 0.8333, 0.2243], ["C", 0.5, 0.3333, 0.2243], ["C", 0.6667, 0.6667, 0.2243], ["C", 0.8333, 0.0, 0.2243], ["C", 0.6667, 0.1667, 0.2243], ["C", 0.8333, 0.5, 0.2243], ["C", 0.0, 0.8333, 0.2243], ["C", 0.0, 0.3333, 0.2243], ["H", 0.1667, 0.6667, 0.2468], ["H", 0.3333, 0.0, 0.2468], ["H", 0.1667, 0.1667, 0.2468], ["H", 0.3333, 0.5, 0.2468], ["H", 0.5, 0.8333, 0.2468], ["H", 0.5, 0.3333, 0.2468], ["H", 0.6667, 0.6667, 0.2468], ["H", 0.8333, 0.0, 0.2468], ["H", 0.6667, 0.1667, 0.2468], ["H", 0.8333, 0.5, 0.2468], ["H", 0.0, 0.8333, 0.2468], ["H", 0.0, 0.3333, 0.2468], ["O", 0.9931, 0.0176, 0.9653], ["O", 0.5779, 0.6218, 0.7492], ["Sr", 0.8156, 0.9362, 0.7568], ["O", 0.268, 0.3565, 0.6603], ["O", 0.5662, 0.8555, 0.766], ["O", 0.6485, 0.3697, 0.9102], ["Ti", 0.0394, 0.1905, 0.8036], ["O", 0.4354, 0.0867, 0.916], ["Ti", 0.6726, 0.9825, 0.9475], ["O", 0.9963, 0.47, 0.6086], ["O", 0.5833, 0.2254, 0.705], ["O", 0.5563, 0.8202, 0.9201], ["O", 0.6995, 0.4505, 0.7693], ["Ti", 0.4522, 0.8301, 0.632], ["O", 0.9153, 0.0007, 0.8043], ["O", 0.3776, 0.3126, 0.7291], ["O", 0.4817, 0.9879, 0.6092], ["Ti", 0.3457, 0.3476, 0.6284], ["O", 0.3918, 0.9005, 0.8051], ["O", 0.9285, 0.3526, 0.8854], ["O", 0.3425, 0.6718, 0.9661], ["O", 0.3843, 0.0687, 0.7554], ["O", 0.655, 0.3302, 0.9647], ["Ti", 0.049, 0.9904, 0.7047], ["Sr", 0.1866, 0.5957, 0.8105], ["O", 0.252, 0.0309, 0.6995], ["O", 0.207, 0.2054, 0.7944], ["O", 0.6733, 0.7645, 0.867], ["O", 0.3843, 0.3282, 0.92], ["O", 0.9695, 0.5951, 0.6927], ["Ti", 0.8643, 0.5958, 0.8013], ["O", 0.959, 0.2351, 0.7725], ["Ti", 0.4077, 0.6688, 0.7502], ["Sr", 0.8548, 0.5363, 0.9348], ["Ti", 0.8221, 0.2991, 0.7709], ["O", 0.3598, 0.1795, 0.966], ["O", 0.3128, 0.7819, 0.7521], ["Ti", 0.6547, 0.9087, 0.8875], ["O", 0.0138, 0.01, 0.6106], ["Sr", 0.221, 0.0014, 0.6423], ["Ti", 0.7833, 0.3747, 0.7029], ["O", 0.2997, 0.5212, 0.9035], ["O", 0.8385, 0.3315, 0.6714], ["O", 0.9138, 0.4469, 0.7965], ["Ti", 0.8641, 0.6865, 0.6885], ["O", 0.7249, 0.6329, 0.6606], ["Ti", 0.6581, 0.5042, 0.6281], ["Ti", 0.4606, 0.9537, 0.7718], ["Ti", 0.3079, 0.3746, 0.8906], ["O", 0.6281, 0.8155, 0.6084], ["Ti", 0.7339, 0.6007, 0.7471], ["O", 0.8217, 0.6551, 0.6087], ["O", 0.0684, 0.0489, 0.7408], ["O", 0.7203, 0.5571, 0.8272], ["Sr", 0.4839, 0.4989, 0.692], ["O", 0.1657, 0.8445, 0.9624], ["O", 0.4405, 0.4292, 0.8608], ["O", 0.3326, 0.6643, 0.6092], ["O", 0.3386, 0.188, 0.6087], ["Sr", 0.2394, 0.7639, 0.7032], ["O", 0.7168, 0.5149, 0.7114], ["O", 0.999, 0.4874, 0.9639], ["O", 0.5946, 0.9153, 0.6572], ["O", 0.8154, 0.146, 0.9669], ["O", 0.1111, 0.2193, 0.8899], ["Sr", 0.4456, 0.4126, 0.7862], ["O", 0.1592, 0.8333, 0.6075], ["Sr", 0.0475, 0.6492, 0.6387], ["O", 0.0067, 0.8506, 0.6712], ["O", 0.197, 0.3416, 0.6067], ["Sr", 0.6505, 0.199, 0.8801], ["Sr", 0.6376, 0.1684, 0.6432], ["O", 0.6603, 0.1355, 0.7799], ["Ti", 0.5071, 0.2538, 0.9345], ["O", 0.3027, 0.8117, 0.6554], ["Sr", 0.013, 0.3046, 0.9355], ["Sr", 0.0195, 0.2972, 0.6421], ["Ti", 0.5891, 0.5971, 0.8461], ["Sr", 0.4743, 0.5808, 0.9439], ["O", 0.5156, 0.3643, 0.6508], ["O", 0.7926, 0.6553, 0.9655], ["O", 0.0688, 0.3204, 0.8329], ["Ti", 0.4039, 0.1638, 0.7222], ["O", 0.8067, 0.0783, 0.8588], ["O", 0.0085, 0.1103, 0.6878], ["O", 0.8219, 0.1533, 0.6115], ["O", 0.8618, 0.801, 0.7176], ["O", 0.7597, 0.0721, 0.9132], ["Sr", 0.1665, 0.0572, 0.9345], ["Sr", 0.1349, 0.9484, 0.7848], ["O", 0.526, 0.9293, 0.8692], ["O", 0.8767, 0.7293, 0.7721], ["Sr", 0.1401, 0.3128, 0.733], ["O", 0.6723, 0.3585, 0.6087], ["O", 0.2884, 0.515, 0.7712], ["Ti", 0.9752, 0.2393, 0.8673], ["O", 0.2023, 0.3464, 0.9653], ["O", 0.8694, 0.3444, 0.733], ["O", 0.5056, 0.6378, 0.8186], ["O", 0.5064, 0.5052, 0.6077], ["Sr", 0.3272, 0.8174, 0.9308], ["O", 0.04, 0.7181, 0.8134], ["Sr", 0.8116, 0.903, 0.6416], ["O", 0.6699, 0.8355, 0.9681], ["O", 0.3459, 0.6041, 0.7151], ["O", 0.5202, 0.9918, 0.9651], ["Sr", 0.6357, 0.9111, 0.8223]]}, "definitions": "The barrier for holes is the channel's valence edge less the insulator's, and that for electrons is the insulator's conduction edge less the channel's. By our own rule, the glass's valence edge passes over one filled level for every 20 anions, which in oxides usually puts it 0.2 to 0.7 eV under the highest, and with nitrogen can put it further. Its conduction edge passes over up to as many empty levels that are spread over fewer than ten atoms.", "run_times": ["r²SCAN and HSE06 on the channel's crystal (8 atoms): 8 s on 16 vCPUs (Intel Xeon).", "melt, quench and vibrations of the glass with PET-MAD, 6 runs (105 atoms): 3,037 to 3,179 s each on 4 vCPUs (AMD EPYC).", "r²SCAN relaxation of the glass in the DFT code, 6 runs (105 atoms): 158 to 1,038 s each on 16 vCPUs (AMD EPYC, Intel Xeon).", "levels of the glass in the DFT code, once with HSE06 and twice with dielectric-dependent PBE0, 6 runs (105 atoms): 430 to 1,844 s each on 16 vCPUs (AMD EPYC, Intel Xeon).", "melt and quench of the insulator on the channel with PET-MAD, 10 runs (275 atoms): 987 to 1,497 s each on 16 vCPUs (AMD EPYC).", "r²SCAN relaxation of the stack in the DFT code, 10 runs (371 atoms): 227 to 561 s each on 16 vCPUs (AMD EPYC, Intel Xeon)."]}